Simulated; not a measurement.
{"formula": "Sb(SH)S", "space_group": "Pnma", "property": "refractive index and optical absorption", "method": {"name": "r²SCAN+rVV10 by independent particles, moved to HSE06's gap, without excitons, local fields, phonons or spin–orbit coupling", "program": "dft", "known_error": "In our tests on 54 crystals with direct gaps over 1.2 eV, it missed the refractive index measured below the gap by 3% on average, while Abbe numbers were about a quarter too high, and absorption near the edge was often only half the measured."}, "notes": ["Local fields would lower the index and the absorption most for light polarised perpendicular to its chains. If p, d or f levels of Sb form a band edge, spin–orbit coupling mixes them, which can brighten a weak or forbidden transition, though not one that parity forbids.", "The onsets share the error of HSE06's gap. In our tests on 150 semiconductors to which it gave 1 to 4 eV, HSE06 missed the measured gap by 0.3 eV on average, and was up to about 1 eV too narrow in ionic ones.", "Coordinates of k are in the reciprocal axes of the conventional cell.", "The remaining notes are on the crystal's structure and ground state.", "The gap in r²SCAN+rVV10 is typically 20 to 30% too narrow, by our tests."], "caution": "The crystal's structure or ground state is in some doubt; see the notes after the results.", "structure": {"cell": {"a": 8.409, "b": 3.913, "c": 9.829}, "sites": [["Sb", "4c", 0.1028, 0.25, 0.1463], ["H", "4c", 0.4063, 0.25, 0.8984], ["S", "4c", 0.0278, 0.25, 0.6917], ["S", "4c", 0.3361, 0.25, 0.4558]], "relaxed_in": "r²SCAN+rVV10", "starting_structure": "a calculated one from the Alexandria database"}, "values": {"refractive_index_at_long_wavelengths": 2.89, "electronic_permittivity": 8.35, "refractive_index_at_589_nm": 3.22, "refractive_index_at_589_nm_by_polarisation": {"along a": 2.83, "along b": 3.54, "along c": 3.27}, "birefringence_at_long_wavelengths": 0.489, "birefringence_at_589_nm": 0.707, "abbe_number": null, "onset_of_direct_absorption_at_1_per_μm_eV": 2.79, "onset_above_band_gap_eV": 0.38, "onset_of_direct_absorption_at_10_per_μm_eV": 2.95, "direct_absorption_at_589_nm_per_μm": 0, "efficiency_of_an_ideal_solar_cell_0.5_μm_thick_by_direct_absorption_percent": 6.4}, "ground_state": {"method": "r²SCAN+rVV10", "program": "dft", "energy_above_hull_meV_per_atom": 0, "magnetic_order": "none"}, "notes_on_the_results": {"notes": ["Every transition is moved up by 0.46 eV, which makes the least direct gap 2.72 eV, as in HSE06. The band gap in HSE06 is 2.41 eV, and without phonons nothing is absorbed between the two.", "The transition across r²SCAN+rVV10's least direct gap, at a point near k = (0.35, 0.21, 0), is weak: its Kane energy 2|p|²/m is 0.26 eV, as a mean over polarisations (0.01 along a, 0.76 along b and 0.00 along c). The first transition at that point whose mean Kane energy is 1 eV or more lies 0.15 eV higher.", "The polarisations' onsets lie close together: their spread, from where one reaches 1 per μm to where all do, is 0.07 eV.", "Up to 10 eV, the mean ε₂, smoothed by 0.1 eV, has a peak of 20 at 4.7 eV.", "The mean index rises by 0.3653 from 656 to 486 nm, for an Abbe number of 6.1, which doesn't count, since the crystal absorbs at or near those wavelengths.", "Sunlight (AM1.5G) offers 7.4 mA/cm² above the band gap of 2.41 eV, of which a film 500 nm thick on a mirror, with no reflection at its front, absorbs 3.3 by direct transitions. With only the radiative loss of a perfect absorber with that gap, a film's efficiency would be 6.4%. With so indirect a gap a real film also absorbs with a phonon's help, as silicon does, and could be far more efficient.", "Spin–orbit coupling, which is left out, narrows the band gap by 0.05 eV, but hardly changes the least direct one.", "The remaining notes are on the crystal's structure and ground state.", "The crystal's relaxation moved far from the starting structure."]}, "run_times": {"this_property": ["HSE06 single point with band energies (16 atoms, 32 k-points, bands at 5 k-points): 26 s on 16 vCPUs (AMD EPYC).", "r²SCAN+rVV10 single point with independent-particle optics (16 atoms, 60 k-points, 30-point k-mesh for the optics, 119 bands, k·p interpolation between the k-points): 32 s on 4 vCPUs (AMD EPYC).", "r²SCAN+rVV10 single point with independent-particle optics (16 atoms, 60 k-points, 1 k-point for the optics, 26 empty bands): 18 s on 4 vCPUs (AMD EPYC).", "Together these used 10 vCPU-minutes."]}}